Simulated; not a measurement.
{"formula": "Y3Au2Al4", "space_group": "C2/m", "property": "relaxed structure and formation energy", "method": {"name": "r²SCAN", "program": "our DFT code", "known_error": "On alloys and other crystals with few anions or none in our tests, it missed measured formation enthalpies by 0.05 eV per atom and volumes by 1.5% on average. Its competing phases and elements may have used any of our builds. Put on one zero, their energies agreed within 0.13 meV per atom in nine of ten, but about one magnetic run in fifty ended in another state."}, "notes": ["A learned potential took the relaxation's first steps, and DFT finished it. No distortion of lower symmetry was looked for, except any that an order of spins or orbitals brings, so the crystal may be unstable against one.", "The values with spin–orbit coupling rest on a further run, with no atom moved. All the others leave it out. In our tests on six compounds, our DFT code and VASP differed by 0.01 eV per atom on average in the coupling's effect on the formation energy.", "The hull is built from a list of measured and predicted phases of these elements, in the same method. Most of those were relaxed by a learned potential and then loosely by DFT, which in a few left the potential's cell as it was.", "In our tests the cohesive energies of 22 transition metals missed by 0.4 eV per atom on average, and a compound carries its elements' errors in proportion.", "The states at the Fermi level are averaged over about 0.1 eV.", "A label such as Y1 counts that element's sites, in the structure's order.", "The formation energy is relative to hcp Y (ferromagnetic in r²SCAN, unlike the real metal; the moments lower that metal by about 40 meV per Y atom), fcc Au and fcc Al.", "Our list of phases has no other structure of this formula, so none was compared."], "values": {"formation_energy_eV_per_atom": -0.749, "energy_above_hull_meV_per_atom": 35, "cohesive_energy_eV_per_atom": 4.48, "band_gap_eV": 0.0, "states_at_fermi_level_per_eV_per_atom": 0.38, "unenhanced_sommerfeld_coefficient_mJ_per_K2_per_mol_of_atoms": 0.9, "density_g_per_cm3": 6.68, "volume_Å3_per_atom": 21.23, "magnetic_order": "none", "formation_energy_with_spin_orbit_eV_per_atom": -0.769, "band_gap_with_spin_orbit_eV": 0.0, "states_at_fermi_level_with_spin_orbit_per_eV_per_atom": 0.38, "dimensions_of_bonding": 3, "is_polar": false, "nearest_neighbours_Å": {"Au–Al": 2.6, "Y–Al": 3.0, "Y–Au": 3.06}, "neighbours": {"Y1": "8 Al (2 at 3.00, 2 at 3.13 and 4 at 3.26 Å), 4 Au at 3.11 Å and 2 Y at 3.61 Å", "Y2": "4 Au (1 at 3.06, 2 at 3.19 and 1 at 3.24 Å), 8 Al at 3.09 to 3.41 Å and 2 Y at 3.61 and 3.67 Å", "Au": "3 Al (2 at 2.60 and 1 at 2.61 Å) and 6 Y at 3.06 to 3.24 Å", "Al1": "2 Au at 2.60 Å, 2 Al at 2.64 and 3.14 Å and 6 Y at 3.00 to 3.30 Å", "Al2": "1 Au at 2.61 Å, 3 Al (2 at 2.67 and 1 at 3.14 Å) and 6 Y at 3.12 to 3.41 Å"}, "lowest_mixture_of_other_formulas": [{"formula": "YAuAl", "space_group": "Pnma", "share_of_atoms": 0.667, "formation_energy_eV_per_atom": -0.885, "structure_is_from": "the Materials Project"}, {"formula": "YAl2", "space_group": "Fd-3m", "share_of_atoms": 0.333, "formation_energy_eV_per_atom": -0.581, "structure_is_from": "the Materials Project"}], "energy_above_that_mixture_meV_per_atom": 35}, "structure": {"cell": {"a": 10.702, "b": 4.514, "c": 8.556, "beta": 112.43}, "sites": [["Y", "2a", 0, 0, 0], ["Y", "4i", 0.3248, 0, 0.3464], ["Au", "4i", 0.4013, 0, 0.7299], ["Al", "4i", 0.026, 0, 0.3612], ["Al", "4i", 0.2649, 0, 0.9257]], "relaxed_in": "r²SCAN", "before_relaxation": {"source": "a calculated one from the Alexandria database", "space_group": "C2/m", "cell": {"a": 10.72, "b": 4.546, "c": 8.596, "beta": 112.92}, "sites": [["Y", "2a", 0, 0, 0], ["Y", "4i", 0.3248, 0, 0.3455], ["Au", "4i", 0.4013, 0, 0.7304], ["Al", "4i", 0.0263, 0, 0.3619], ["Al", "4i", 0.2648, 0, 0.9265]]}}, "notes_on_the_results": {"notes": ["The relaxed crystal is itself among the listed phases, one from Alexandria.", "No lower state came from starting with parallel or opposed spins."]}, "run_times": {"relaxation_and_ground_state": ["The learned potential PET-MAD, first guess at the structure, which DFT may not use (9 atoms): 12 s on 4 vCPUs (AMD EPYC).", "Our DFT code, r²SCAN single point, 3 runs (9 atoms): from 9 s (192 k-points, light settings) to 15 s (64 k-points, spin-polarised) on 4 vCPUs (AMD EPYC), summing to 36 s.", "Our DFT code, r²SCAN single point, 9 runs: from 7 s (9 atoms, 192 k-points, spin-polarised, light settings) to 18 s (18 atoms, 96 k-points, spin-polarised, light settings) on 16 vCPUs (AMD EPYC), summing to 95 s.", "Our DFT code, r²SCAN relaxation (9 atoms, 192 k-points, 6 steps): 10 s on 16 vCPUs (AMD EPYC).", "Our DFT code, r²SCAN single point with band energies (9 atoms, 240 k-points, bands at 314 k-points): 13 s on 16 vCPUs (AMD EPYC).", "Our DFT code, r²SCAN single point with density of states (9 atoms, 98 k-points, 784-point k-mesh for the density of states): 9 s on 16 vCPUs (AMD EPYC).", "Our DFT code, r²SCAN+SOC single point with density of states (9 atoms, 98 k-points, 784-point k-mesh for the density of states): 29 s on 16 vCPUs (AMD EPYC).", "Together these used 45 vCPU-minutes."]}}